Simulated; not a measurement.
{"formula": "HfAl3", "space_group": "I4/mmm", "property": "relaxed structure and ground state", "method": {"name": "vdW-DF2", "program": "VASP 6.6.1", "in_general": "The crystal is relaxed with density functional theory in VASP, a plane-wave PAW code, using vdW-DF2, a nonlocal van der Waals functional, with spin. DFT starts from a learned potential's guess (PET-MAD or PET-OMat) where that lies near the starting structure, and from the starting structure too where the guess goes far. A few collinear magnetic orders are tried wherever a moment survives, and the relaxation keeps the starting symmetry unless such an order lowers it. All this is at 0 K, for perfectly ordered crystals, without zero-point energy, spin–orbit coupling or a Hubbard U. VASP gives the energies, forces and stresses, and our own optimiser moves the atoms and the cell, with the stress corrected for the finite cutoff."}, "values": {"volume_Å3_per_atom": 17.74, "density_g_per_cm3": 6.07, "formation_energy_eV_per_atom": -0.38, "band_gap_eV": 0.0, "magnetic_order": "none"}, "structure": {"cell": {"a": 4.038, "c": 17.409}, "sites": [["Hf", "4e", 0, 0, 0.1196], ["Al", "4c", 0, 0.5, 0], ["Al", "4d", 0, 0.5, 0.25], ["Al", "4e", 0, 0, 0.3758]], "relaxed_in": "vdW-DF2", "starting_structure": "a calculated one from the Materials Project", "before_relaxation": {"space_group": "I4/mmm", "cell": {"a": 3.97, "c": 17.086}, "sites": [["Hf", "4e", 0, 0, 0.1194], ["Al", "4c", 0, 0.5, 0], ["Al", "4d", 0, 0.5, 0.25], ["Al", "4e", 0, 0, 0.3751]]}}, "notes_on_the_results": {"notes": ["Relaxed HfAl₃: space group I4/mmm, 8 atoms in the primitive cell, 17.74 Å³ per atom, 6.07 g/cm³", "Neighbours: Hf has 12 Al (4 at 2.86, 4 at 2.90 and 4 at 3.04 Å) [cuboctahedron]. Al1 has 8 Al (4 at 2.86 and 4 at 2.96 Å) and 4 Hf at 2.90 Å [cuboctahedron]. Al2 has 8 Al (4 at 2.86 and 4 at 2.98 Å) and 4 Hf at 3.04 Å [cuboctahedron]. Al3 has 4 Hf at 2.86 Å and 8 Al (4 at 2.96 and 4 at 2.98 Å) [cuboctahedron].", "Formation energy: −0.380 eV per atom, from hcp Hf (space group P6_3/mmc) and fcc Al (space group Fm-3m).", "Magnetism: no moments survive from a start with parallel spins.", "Band gap (vdW-DF2): none, so it is a metal. The density of states at the Fermi level, averaged over about 0.1 eV, is 0.28 per eV per atom."]}, "run_times": {"this_calculation": ["The learned potential PET-MAD, first guess at the structure, which DFT may not use (8 atoms): 7 s on 4 vCPUs (AMD EPYC).", "VASP, vdW-DF2 single point, 2 runs (8 atoms): 31 s (75 k-points, spin-polarised, light settings) and 46 s (400 k-points) on 16 vCPUs.", "The learned potential PET-OMat, finite-difference Hessian to precondition DFT's relaxation, 2 runs (8 atoms): 8 to 10 s each on 4 vCPUs (AMD EPYC).", "VASP, vdW-DF2 relaxation, 2 runs (8 atoms): 77 s (400 k-points, 3 steps) and 2.4 min (128 k-points, 5 steps) on 16 vCPUs (AMD EPYC).", "VASP, vdW-DF2 single point with band energies (8 atoms, 400 k-points, bands at 87 k-points): 2.2 min on 16 vCPUs (AMD EPYC).", "Together these used 1.9 vCPU-hours."]}}